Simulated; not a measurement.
{"formula": "Ba5Zn", "space_group": "P4/mmm", "property": "Bader charges", "method": {"name": "r²SCAN, with Bader's analysis of the density", "program": "our DFT code", "known_error": "In our tests on over 100 crystals, our DFT code's and VASP's mean charges of an element differed by 0.01 e in the median, and by about 0.3 e at most, in perchlorates, where our DFT code's match a calculation with all the electrons."}, "notes": ["Sites are numbered by element in the order of the structure's list, and are given only where an element's atoms differ by 0.05 e or more.", "A Bader charge is not an oxidation state: in a salt it's usually smaller, and in an alloy it also counts how the atoms share the space.", "Our own script averages the atoms' charges, and gives any maximum of the density on a bond between two like atoms of a non-metal or metalloid to those atoms.", "Electrons between the atoms, as in an electride, count as an atom's unless the density has a maximum there.", "The remaining notes are on the crystal's structure and ground state.", "r²SCAN can give a metal moments that are too large, or that the real one lacks, and can choose the wrong order."], "caution": "The crystal's structure or ground state is in some doubt; see the notes after the results.", "structure": {"cell": {"a": 4.252, "c": 18.316}, "sites": [["Ba", "1a", 0, 0, 0], ["Ba", "2g", 0, 0, 0.3966], ["Ba", "2h", 0.5, 0.5, 0.1949], ["Zn", "1d", 0.5, 0.5, 0.5]], "relaxed_in": "r²SCAN", "starting_structure": "a calculated one from the Alexandria database"}, "values": {"mean_charges_e": {"Ba": 0.29, "Zn": -1.47}, "charges_of_unlike_sites_e": {"Ba1": 0.02, "Ba2": 0.79, "Ba3": -0.07}, "mean_basin_volumes_Å3": {"Ba": 56.9, "Zn": 46.4}}, "ground_state": {"method": "r²SCAN", "program": "our DFT code", "energy_above_hull_meV_per_atom": 6, "magnetic_order": "ferrimagnetic", "kind_of_order_is_decided_in_this_method": false}, "notes_on_the_results": {"notes": ["The remaining notes are on the crystal's structure and ground state.", "The magnetic order is undecided, since a rougher run with opposed spins, which are slight within the atomic spheres, ended near or below parallel spins and wasn't followed up."]}, "run_times": {"this_property": ["Our DFT code, r²SCAN single point with Bader charges (6 atoms, 256 k-points, spin-polarised): 6.2 min on 4 vCPUs (AMD EPYC)."]}}